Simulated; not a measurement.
{"material": "amorphous Hf₈₉Ba₁₁ oxide", "nominal_atomic_percent": {"Ba": 3.81, "Hf": 30.8, "O": 65.4}, "how_its_cells_were_made": "The learned potential PET-MAD-S 1.6 cooled 6 melts of about 101 atoms (starting temperature 4100 to 4500 K) at 90 to 99 K/ps, with its pressure corrected to DFT's, to 45% of their starting temperature, and then to 300 K in a few ps. VASP, in r²SCAN+rVV10 without spin, then relaxed each glass's atoms and volume at 0 K. Springs kept the hot anions from pairing. So fast a quench leaves more disorder than a real glass has, and the composition may really crystallise or unmix.", "cell": "Number 5 of 6. One cell's values scatter about the glass's.", "atoms_in_the_cell": {"Ba": 4, "Hf": 31, "O": 66}, "structure": {"method": "A learned potential's quench, last relaxed in r²SCAN+rVV10 by our DFT code.", "cubic_cell_side_angstrom": 11.02, "positions_angstrom": {"Ba": [[9.25, 8.02, 5.63], [0.98, 2.74, 4.25], [7.09, 10.84, 6.87], [0.29, 1.42, 8.26]], "Hf": [[1.59, 9.97, 4.95], [9.89, 9.34, 9.44], [1.36, 5.92, 2.08], [4.31, 6.5, 10.72], [3.27, 3.54, 10.6], [1.95, 6.81, 5.17], [9.59, 7.59, 1.61], [6.34, 4.84, 5.34], [6.43, 6.77, 2.62], [10.29, 3.12, 0.66], [4.15, 4.62, 3.0], [9.14, 4.85, 3.33], [10.42, 6.14, 9.81], [7.76, 1.0, 10.7], [3.93, 2.61, 6.55], [7.21, 6.42, 8.25], [9.77, 10.91, 2.87], [2.1, 4.85, 7.86], [10.01, 4.76, 6.91], [1.5, 0.83, 0.73], [3.95, 0.91, 3.35], [4.42, 10.81, 10.94], [6.77, 2.46, 2.66], [4.44, 7.46, 7.17], [3.5, 10.25, 7.51], [7.01, 8.67, 10.7], [1.98, 8.85, 10.12], [7.21, 4.64, 0.38], [6.69, 10.16, 2.99], [3.62, 8.58, 2.15], [7.51, 3.21, 8.02]], "O": [[4.71, 2.65, 2.53], [1.14, 2.65, 10.83], [6.74, 2.56, 0.5], [2.26, 5.17, 3.88], [8.33, 10.04, 4.17], [0.11, 6.61, 0.65], [0.39, 7.91, 9.29], [4.46, 6.56, 1.85], [3.12, 8.24, 8.58], [5.0, 10.76, 1.85], [5.21, 9.29, 7.04], [8.28, 5.99, 1.74], [3.04, 8.45, 5.86], [2.6, 10.03, 0.85], [6.22, 6.67, 6.53], [0.07, 0.14, 4.32], [5.18, 6.02, 4.13], [7.48, 8.37, 8.76], [9.46, 1.89, 10.32], [3.5, 1.57, 0.04], [3.18, 1.37, 5.08], [6.04, 0.82, 3.97], [3.43, 3.33, 8.56], [7.6, 8.57, 1.78], [7.95, 4.95, 6.78], [10.46, 9.35, 2.05], [8.6, 10.13, 10.75], [10.41, 6.6, 3.19], [2.56, 7.48, 0.5], [7.74, 6.19, 4.21], [1.73, 10.73, 6.76], [7.26, 1.46, 8.8], [5.25, 6.69, 8.89], [7.48, 3.51, 4.24], [3.29, 5.88, 6.57], [0.71, 5.91, 6.49], [2.71, 4.56, 1.38], [0.0, 4.29, 2.22], [0.56, 8.33, 5.14], [2.25, 1.39, 2.42], [9.07, 7.63, 10.6], [9.33, 4.67, 10.73], [4.54, 3.77, 4.89], [10.71, 1.27, 1.68], [3.05, 10.57, 9.42], [3.08, 10.04, 3.57], [5.47, 8.56, 3.24], [10.09, 4.35, 4.98], [2.17, 7.56, 3.13], [0.22, 4.62, 8.67], [9.6, 10.16, 7.74], [7.86, 0.61, 1.98], [6.24, 10.6, 10.27], [9.41, 2.9, 7.4], [9.35, 6.46, 8.1], [2.68, 5.45, 9.76], [4.96, 4.54, 10.89], [4.53, 0.89, 7.35], [6.2, 4.63, 2.22], [5.93, 3.33, 6.86], [0.47, 10.4, 10.24], [7.18, 4.66, 9.32], [1.89, 3.24, 6.64], [4.85, 8.65, 0.14], [6.48, 6.65, 0.17], [8.62, 3.35, 1.95]]}}, "density": {"method": "The volume that VASP's r²SCAN+rVV10 gave after the learned potential's quench.", "known_error": "It was 4% from the measured density (root mean square) in 45 oxide glasses and dense films.", "g_per_cm3": 8.86}, "thermal_conductivity": {"method": "Calculated by the harmonic theory of Allen and Feldman, in r²SCAN+rVV10 without spin, by our plane-wave PAW DFT code. That relaxed the cell's atoms again at its volume, to 0.003 eV/Å, and found its force constants by perturbation theory, at 500 eV and Γ. They were interpolated to 4×4×4 wavevectors, with the long-ranged forces of the Born charges. A mode's diffusivity sums its couplings to the others by the heat flux, and we gave that sum's delta function a Gaussian's standard deviation of 1.1 meV, which is four spacings of the lower half of the modes. The modes have Bose–Einstein statistics, and the structure is frozen at every temperature. Anharmonicity, the long free paths of sound waves, any electrons' heat and a film's interfaces are left out.", "known_error": "It usually reads low, and it failed its check on films. For about 55 bulk oxide glasses at room temperature, it gave a median 0.8 of the measured value, and 0.65 to 1.1 for eight in ten. About a quarter of those were measured as diffusivities, which we multiplied by our own heat capacities. For 19 oxide and nitride films the median was 0.8 too, but that range was 0.5 to 1.6, and it predicted the changes between one laboratory's films no better than assuming none. In–Zn and In–Ga–Zn oxides read 0.45 to 0.75, and no oxide of Hf or Zr could be checked. Other temperatures are nearly unchecked, and the cold values can be much lower still, as Si₃N₄'s was at 100 K.", "at_300_k_w_per_m_k": 0.74, "along_x_y_and_z_at_300_k_w_per_m_k": [0.772, 0.765, 0.682], "by_temperature_w_per_m_k": {"100 K": 0.378, "150 K": 0.51, "200 K": 0.612, "250 K": 0.686, "300 K": 0.74, "400 K": 0.807, "500 K": 0.844, "600 K": 0.866}}, "dielectric_response": {"method": "Perturbation theory in r²SCAN+rVV10 by our DFT code, on a shifted 2×2×2 mesh, with the ions' part from the harmonic modes at Γ. One soft mode can dominate that part in a cell.", "known_error": "These weren't themselves checked against measurements. In 356 oxide cells both constants were a median 2% above those of a method in VASP, whose static constant erred by about 25% against measured oxides. That one was 1.6 to 1.8 times too high for five of nine films with much La or Zr, and only 0.4 to 0.6 of the four highest measured constants, those of Nb₂O₅, SrTa₂O₆, LaLuO₃ and a bismuth borate.", "electronic_dielectric_constant": 4.16, "static_dielectric_constant": 18.3, "mean_born_charges_e": {"Ba": 2.91, "Hf": 4.83, "O": -2.45}}, "run_times": ["r²SCAN+rVV10 relaxation, perturbation theory with a field and Allen–Feldman sums in our DFT code (101 atoms): 571 s on 16 vCPUs (AMD EPYC)."]}